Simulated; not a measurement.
{"formula": "H2SeO4", "space_group": "P2_12_12_1", "property": "electric field gradients and quadrupole couplings", "method": {"name": "r²SCAN+rVV10", "program": "dft", "known_error": "In our tests on 74 crystals, 83 quadrupole couplings of various elements lay typically 10% from the measured ones, and within 25% four times in five, though small ones can be far off."}, "notes": ["The gradients are for atoms at rest. Vzz is the tensor's principal value of largest size. A coupling is the size of eQVzz/h, for the isotope's tabulated quadrupole moment Q (Stone, IAEA, INDC(NDS)-0833, 2021). A site's number counts its element's sites in the structure's order.", "Our tests had no ²H. Where water or a CH₃, NH₃ or NH₄ group turns, a measured coupling is an average, and can be far smaller.", "The remaining notes are on the crystal's structure and ground state.", "In a crystal of molecules, the gap in r²SCAN+rVV10 was typically 35 to 45% narrower than by G₀W₀ in our tests."], "caution": "Some of these results are doubtful; see the notes after them.", "structure": {"cell": {"a": 4.568, "b": 8.078, "c": 8.208}, "sites": [["H", "4a", 0.1996, 0.2264, 0.2033], ["H", "4a", 0.2458, 0.5432, 0.0004], ["Se", "4a", 0.1896, 0.9597, 0.1193], ["O", "4a", 0.0344, 0.8748, 0.2746], ["O", "4a", 0.0476, 0.1428, 0.5349], ["O", "4a", 0.0664, 0.5209, 0.5191], ["O", "4a", 0.15, 0.8576, 0.6692]], "relaxed_in": "r²SCAN+rVV10", "starting_structure": "a measured one from the Crystallography Open Database"}, "values": {"sites": {"H1": {"Vzz_1e21_V_per_m2": 2.72, "asymmetry": 0.17, "isotope": "2H", "quadrupole_coupling_size_MHz": 0.188, "highest_NQR_line_MHz": 0.149}, "H2": {"Vzz_1e21_V_per_m2": 2.46, "asymmetry": 0.17, "isotope": "2H", "quadrupole_coupling_size_MHz": 0.17, "highest_NQR_line_MHz": 0.134}, "Se": {"Vzz_1e21_V_per_m2": -8.92, "asymmetry": 0.62}, "O1": {"Vzz_1e21_V_per_m2": 18.5, "asymmetry": 0.13, "Vzz_axis": "towards a neighbouring Se", "isotope": "17O", "quadrupole_coupling_size_MHz": 11.4, "highest_NQR_line_MHz": 3.42}, "O2": {"Vzz_1e21_V_per_m2": 18.6, "asymmetry": 0.12, "Vzz_axis": "towards a neighbouring Se", "isotope": "17O", "quadrupole_coupling_size_MHz": 11.5, "highest_NQR_line_MHz": 3.44}, "O3": {"Vzz_1e21_V_per_m2": 16.2, "asymmetry": 0.85, "Vzz_axis": "at 57° to the line to its nearest atom, an H", "isotope": "17O", "quadrupole_coupling_size_MHz": 10.0, "highest_NQR_line_MHz": 2.72}, "O4": {"Vzz_1e21_V_per_m2": 16.2, "asymmetry": 0.91, "Vzz_axis": "at 55° to the line to its nearest atom, an H", "isotope": "17O", "quadrupole_coupling_size_MHz": 10.0, "highest_NQR_line_MHz": 2.69}}}, "ground_state": {"method": "r²SCAN+rVV10", "program": "dft", "energy_above_hull_meV_per_atom": 19, "magnetic_order": "none"}, "notes_on_the_results": {"notes": ["By Löwdin's projections, O1's p orbital along the axis of Vzz holds 1.34 electrons, and the two across it 1.79 each on average; O2's p orbital along the axis of Vzz holds 1.34 electrons, and the two across it 1.80 each on average; O4's p orbital along the axis of Vzz holds 1.35 electrons, and the two across it 1.79 each on average. These counts move charge from anions to cations, so they compare only between sites with like neighbours, and to about 0.03 electron. In our tests such counts followed large changes of a gradient, but not always those of about 10%.", "Where the asymmetry is near 1, Vzz's sign and axis say little.", "The remaining notes are on the crystal's structure and ground state.", "Its volume ends 6% smaller than in the measured structure from which it began. The calculation leaves out thermal and zero-point expansion."]}, "run_times": {"this_property": ["r²SCAN+rVV10 single point with electric field gradients (28 atoms, 128 k-points): 12 s on 16 vCPUs (AMD EPYC).", "r²SCAN+rVV10 single point (28 atoms, 128 k-points): 19 s on 16 vCPUs (AMD EPYC).", "Together these used 8.3 vCPU-minutes."]}}